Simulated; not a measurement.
{"formula": "K3LaSb2O6", "space_group": "P-3m1", "property": "Mössbauer parameters", "of": {"nucleus": "121Sb"}, "method": {"name": "r²SCAN", "program": "dft", "known_error": "In our tests its isomer shifts missed 16 measured ones by 0.5 mm/s on average, and its quadrupole couplings missed 83 measured ones of various elements, three of them Sb's, by 10% in the median."}, "notes": ["The parameters are for atoms at rest. Velocities are for the γ ray of 37.13 keV. The coupling is eQVzz, for the ground level's tabulated quadrupole moment Q of −543 mb (Stone, IAEA, INDC(NDS)-0833, 2021).", "The isomer shift is against InSb, from the density at the nucleus by a straight line that is fitted to the measured shifts of 16 sites. In our tests that line put InSb itself at +0.47 mm/s, and not at zero. How well it ranks similar crystals hasn't been tested.", "Spin–orbit coupling is left out, which can move the gradients at and beside Sb. In our tests it moved some heavy elements' by next to nothing, and Bi's in Bi₂Se₃ by over half.", "The remaining notes are on the crystal's structure and ground state.", "The gap in r²SCAN is typically 20 to 30% too narrow, by our tests."], "values": {"sites": {"Sb": {"isomer_shift_mm_per_s": 0.52, "quadrupole_coupling_mm_per_s": 13.9, "Vzz_1e21_V_per_m2": -31.7, "asymmetry": 0, "Vzz_axis": "along c"}}}, "structure": {"cell": {"a": 6.216, "c": 7.171}, "sites": [["K", "1a", 0, 0, 0], ["K", "2d", "1/3", "2/3", 0.3594], ["La", "1b", 0, 0, 0.5], ["Sb", "2d", "1/3", "2/3", 0.8343], ["O", "6i", 0.1773, 0.8227, 0.7005]], "relaxed_in": "r²SCAN", "starting_structure": "a guess, made by putting other elements into another crystal's structure, and relaxing or resizing it with learned potentials"}, "ground_state": {"method": "r²SCAN", "program": "dft", "energy_above_hull_meV_per_atom": 0, "magnetic_order": "none"}, "notes_on_the_results": {"notes": ["By Löwdin's projections, Sb's valence shell holds 1.52 s and 2.21 p electrons, of which the p orbital along the axis of Vzz holds 1.02 electrons, and the two across it 0.60 each on average. These counts move charge from anions to cations, so they compare only between sites with like neighbours, and to about 0.03 electron. In our tests such counts followed large changes of a gradient, but not always those of about 10%. In a few test crystals an s electron was worth about −19 mm/s of shift, and a p electron +1."]}, "run_times": {"this_property": ["r²SCAN single point with electric field gradients (12 atoms, 180 k-points): 21 s on 4 vCPUs (Intel Xeon).", "r²SCAN single point (12 atoms, 180 k-points): 15 s on 4 vCPUs (Intel Xeon).", "Together these used 2.4 vCPU-minutes."]}}